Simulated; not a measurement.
{"formula": "Li2MnN2", "space_group": "P-3m1", "property": "relaxed structure and formation energy", "method": {"name": "r²SCAN", "program": "dft", "known_error": "On compounds other than oxides and halides in our tests, it missed measured formation enthalpies by 0.06 eV per atom and volumes by 1.6% on average. Its competing phases and elements may have used any of our builds. Put on one zero, their energies agreed within 0.13 meV per atom in nine of ten, but about one magnetic run in fifty ended in another state."}, "notes": ["A learned potential took the relaxation's first steps, and DFT finished it. No distortion of lower symmetry was looked for, except any that an order of spins or orbitals brings, so the crystal may be unstable against one.", "The hull is built from a list of measured and predicted phases of these elements, in the same method. Most of those were relaxed by a learned potential and then loosely by DFT, which in a few left the potential's cell as it was.", "In our tests the cohesive energies of 22 transition metals missed by 0.4 eV per atom on average, and a compound carries its elements' errors in proportion.", "The formation energy is relative to bcc Li, antiferromagnetic δ-Mn (lower in r²SCAN than its usual form) and N₂ molecules.", "The relaxed crystal is itself among the listed phases, one from the Materials Project.", "Its gap is called direct or indirect in the zone of the magnetic cell, which is 4 times as large as the crystal's primitive cell and folds its bands.", "r²SCAN can choose the wrong magnetic order, or give one to a crystal that really has none."], "caution": "Some of these results are doubtful; see the notes after them.", "structure": {"cell": {"a": 2.987, "c": 5.325}, "sites": [["Li", "2d", "1/3", "2/3", 0.3599], ["Mn", "1a", 0, 0, 0], ["N", "2d", "1/3", "2/3", 0.7961]], "relaxed_in": "r²SCAN", "before_relaxation": {"source": "a calculated one from the Materials Project", "space_group": "P-3m1", "cell": {"a": 3.026, "c": 5.423}, "sites": [["Li", "2d", "1/3", "2/3", 0.3537], ["Mn", "1a", 0, 0, 0], ["N", "2d", "1/3", "2/3", 0.8007]]}}, "values": {"formation_energy_eV_per_atom": -0.636, "energy_above_hull_meV_per_atom": 0, "cohesive_energy_eV_per_atom": 3.83, "band_gap_eV": 1.35, "gap_is_direct": true, "least_direct_gap_eV": 1.35, "density_g_per_cm3": 3.91, "volume_Å3_per_atom": 8.23, "magnetic_order": "antiferromagnetic", "kind_of_order_is_decided_in_this_method": true, "net_moment_μB_per_formula_unit": 0.0, "dimensions_of_bonding": 3, "is_polar": false, "nearest_neighbours_Å": {"Li–N": 1.91, "Mn–N": 2.04}, "neighbours": {"Li": "4 N (3 at 1.91 and 1 at 2.32 Å) and 3 Li at 2.28 Å [LiN₄ tetrahedron, uneven bonds, angles 103 to 116°]", "Mn": "6 N at 2.04 Å, 6 Li at 2.58 Å and 6 Mn at 2.99 Å [MnN₆ octahedron, angles 86 to 94°]", "N": "4 Li (3 at 1.91 and 1 at 2.32 Å) and 3 Mn at 2.04 Å"}, "lowest_mixture_of_other_formulas": [{"formula": "Li7MnN4", "space_group": "P-43n", "share_of_atoms": 0.686, "formation_energy_eV_per_atom": -0.674}, {"formula": "MnN", "space_group": "Fm-3m", "share_of_atoms": 0.286, "formation_energy_eV_per_atom": -0.587, "structure_is_from": "the Materials Project"}, {"formula": "N2", "space_group": "Pa-3", "share_of_atoms": 0.029, "formation_energy_eV_per_atom": -0.016, "structure_is_from": "the Materials Project"}], "energy_above_that_mixture_meV_per_atom": -6}, "notes_on_the_results": {"notes": ["Through its 4 N, Li shares edges with 3 Li and 3 Mn, and corners with 6 Li (Li–N–Li 103°) and 6 Mn. Through its 6 N, Mn shares edges with 6 Li and 6 Mn, and corners with 12 Li.", "The strongest bonds, judged by their lengths, form a three-dimensional network, which would be layers without the Li–N bonds of 2.32 Å or more.", "Learned potentials relaxed some other structures of this formula and put them higher, and DFT didn't calculate them. The nearest is in space group C2/m, and is estimated to lie about 160 meV per atom higher.", "A non-collinear magnetic order, of which none was calculated, is likely to be lower.", "In its magnetic order, a distortion shifts atoms by up to 0.01 Å, which is averaged out in the structure that is given.", "Without a U, the gap in r²SCAN of a compound with moments on an open d shell can be several times too narrow."]}, "run_times": {"relaxation_and_ground_state": ["r²SCAN single point, 14 runs: from 3 s (5 atoms, 192 k-points, spin-polarised, light settings) to 27 s (5 atoms, 1,536 k-points, spin-polarised) on 4 vCPUs, summing to 1.8 min.", "r²SCAN relaxation (5 atoms, 243 k-points, spin-polarised, 8 steps): 10 s on 4 vCPUs (Intel Xeon Platinum 8259CL).", "r²SCAN relaxation (20 atoms, 50 k-points, spin-polarised, 6 steps): 5 s on 16 vCPUs (AMD EPYC).", "r²SCAN single point with band energies (20 atoms, 384 k-points, bands at 116 k-points, spin-polarised): 11 s on 16 vCPUs (AMD EPYC).", "r²SCAN single point with band energies (20 atoms, 384 k-points, bands at 32 k-points, spin-polarised): 1.8 min on 4 vCPUs (AMD EPYC 7R43).", "r²SCAN single point with band energies, 3 runs (20 atoms, 384 k-points, spin-polarised): from 3 s (bands at 10 k-points) to 3 s (bands at 20 k-points) on one H100 GPU, summing to 9 s.", "Together these used 19 vCPU-minutes and 9 s of an H100."]}}